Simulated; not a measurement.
{"formula": "CuCoMnO4", "space_group": "C222_1", "property": "orbital make-up of the electronic states", "method": {"name": "r²SCAN+U (U = 3 eV on Cu, 2.3 eV on Co and 1.7 eV on Mn), with Löwdin's projections of the states", "program": "our DFT code", "known_error": "In our tests on eleven compounds of Cr to Ni, VASP's U, which acts on other orbitals than our DFT code's, gave the d states 1 to 9 points more of the valence edge, in one made the lowest empty state another band's, and moved the d states' centre up by up to 0.4 eV and the anion's p down by up to 0.6 in the five where those were compared, while another choice of orbitals often changes a share by 10 to 60% of itself."}, "notes": ["Our DFT code projects the states on free atoms' orbitals, made orthogonal by Löwdin's method, and our own script averages over energy, so counts and shares are approximate.", "A shell's centre is the mean energy of the middle 80% of its filled states, over all its element's atoms, and its marks are the means around their 10% and 90% points. Its count includes its share of the bonds, so a formally empty shell has one too.", "What a shell has below the lowest energy that is counted, as in the 2s bands of N, O and F, is left out, so its count can be short.", "Energies are from the valence-band top, and states are counted down to −12 eV. A shell may have gaps between its marks, so its centre is a mean and needn't be a level. Weight in a distant band can pull a mark far out, and the centre too.", "The U lowers the filled states of the shell that it acts on and raises the empty ones, so these figures depend on its size.", "The shares of the highest filled and the lowest empty state are means over any states that are degenerate with them. Those within 0.3 eV can differ, since a flatter band nearby can outweigh that state.", "The rest of the states lies in shells that aren't named, such as most elements' outer s, or in no orbital, as between the atoms. Most metals' empty p shells aren't projected on, so their neighbours' counts and shares take in part of that weight.", "The remaining notes are on the crystal's structure and ground state.", "In our tests on ten oxides and oxychlorides of divalent Cu, the gap in r²SCAN with a U missed measured ones by 0.4 eV on average, and was from 1.0 too narrow to 0.4 too wide.", "r²SCAN+U can choose the wrong magnetic order, or give one to a crystal that really has none.", "Where Cu is beyond divalent, the gap and the moments can be false: r²SCAN with a U gave both to LaCuO₃, whose films are paramagnetic metals (Wang et al., arXiv:2504.07369, 2025).", "With a U, an order of the d orbitals can distort a crystal far more than it really does."], "caution": "The crystal's structure or ground state is in some doubt; see the notes after the results.", "values": {"filled_shells": {"Cu 3d": {"electrons_per_atom": 9.2, "centre_eV": -3.5, "lower_mark_eV": -5.9, "upper_mark_eV": -1.3}, "Co 3d": {"electrons_per_atom": 7.2, "centre_eV": -2.95, "lower_mark_eV": -5.8, "upper_mark_eV": -0.7}, "Mn 3d": {"electrons_per_atom": 4.8, "centre_eV": -4.53, "lower_mark_eV": -6.7, "upper_mark_eV": -2.0}, "O 2p": {"electrons_per_atom": 5.1, "centre_eV": -3.75, "lower_mark_eV": -6.3, "upper_mark_eV": -1.0}}, "shares_within_0.3_eV_of_the_valence_band_top_percent": {"O 2p": 50, "Cu 3d": 23, "Co 3d": 20, "Mn 3d": 3, "the rest": 2}, "shares_within_0.3_eV_of_the_conduction_band_bottom_percent": {"Mn 3d": 45, "O 2p": 29, "Cu 3d": 9, "Co 3d": 8, "the rest": 10}, "shares_of_the_highest_filled_state_percent": {"O 2p": 49, "Cu 3d": 24, "Co 3d": 18, "Mn 3d": 6, "the rest": 3}, "shares_of_the_lowest_empty_state_percent": {"Mn 3d": 42, "O 2p": 25, "Cu 3d": 12, "Co 3d": 9, "the rest": 12}}, "structure": {"cell": {"a": 8.165, "b": 8.683, "c": 8.12}, "sites": [["Cu", "8c", 0.1234, 0.1284, 0.1234], ["Co", "4a", 0.7628, 0, 0], ["Co", "4b", 0, 0.7412, 0.25], ["Mn", "8c", 0.1274, 0.3793, 0.3726], ["O", "8c", 0.1094, 0.3895, 0.1429], ["O", "8c", 0.114, 0.1582, 0.372], ["O", "8c", 0.1347, 0.3969, 0.6094], ["O", "8c", 0.1446, 0.129, 0.878]], "relaxed_in": "r²SCAN+U (U = 3 eV on Cu, 2.3 eV on Co and 1.7 eV on Mn)", "starting_structure": "a calculated one from the Open Quantum Materials Database"}, "ground_state": {"method": "r²SCAN+U", "program": "our DFT code", "energy_above_hull_meV_per_atom": 24, "magnetic_order": "antiferromagnetic"}, "notes_on_the_results": {"notes": ["The remaining notes are on the crystal's structure and ground state.", "The crystal's relaxation began in space group P4_122 with 28 atoms in the primitive cell, and didn't keep that symmetry.", "The electrons with a U may settle in several states, and this is the lowest that a search found in this cell."]}, "run_times": {"this_property": ["Our DFT code, r²SCAN+U single point with density of states (28 atoms, 75 k-points, 700-point k-mesh for the density of states, spin-polarised): 17 min on 16 vCPUs (Intel Xeon)."]}}